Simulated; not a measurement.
{"formula": "MnFeRuSi", "space_group": "F-43m", "property": "magnetocrystalline anisotropy and orbital moments", "method": {"name": "r²SCAN with spin–orbit coupling, in the projected form, by second variation, summed by tetrahedra", "program": "dft", "known_error": "On 20 ferromagnetic metals in our tests, given their measured structures and orders, it had the measured easy direction for 16 and the anisotropy constant within a factor of two for 10, but another order can reverse its sign. r²SCAN has no unique form for spins that can tilt. On 60 random magnets with small cells, in the DFT code but with smearing, older PAW data and coarser k-meshes, the spin–orbit part in its multicollinear form, which we trust less, differed from the projected form's by a median of 21%, and had the other sign for 6. In the projected form, second variation came within 10% of self-consistent runs for 56 of the 58 of those that had both."}, "notes": ["The anisotropy is for 0 K, and includes the dipolar energy. We haven't tested the orbital moments against measurements.", "The remaining notes are on the crystal's structure and ground state.", "r²SCAN puts the magnetic metals Cr, Fe and Co too low in energy beside many of their compounds, so one that has been made can seem unstable, most of all where that element is among its competing phases.", "r²SCAN can give a metal moments that are too large, or that the real one lacks, and can choose the wrong order."], "caution": "The crystal's structure or ground state is in some doubt; see the notes after the results.", "values": {"anisotropy_constant_MJ_per_m3": 0.89, "anisotropy_energy_meV_per_magnetic_atom": 0.13, "easy_axis": "[1 −1 1]", "direction_is_clear_of_the_k_point_error": true, "orbital_moments_μB": {"spins along [1 −1 1]": {"Mn": 0.022, "Fe": 0.017, "Ru": -0.014}, "spins along [110]": {"Mn": 0.022, "Fe": 0.024, "Ru": -0.002}}}, "structure": {"cell": {"a": 5.764}, "sites": [["Mn", "4a", 0, 0, 0], ["Fe", "4c", 0.25, 0.25, 0.25], ["Ru", "4d", 0.75, 0.75, 0.75], ["Si", "4b", 0.5, 0.5, 0.5]], "relaxed_in": "r²SCAN", "starting_structure": "a calculated one from the Open Quantum Materials Database"}, "ground_state": {"method": "r²SCAN", "program": "dft", "energy_above_hull_meV_per_atom": 66, "magnetic_order": "antiferromagnetic"}, "notes_on_the_results": {"notes": ["In the calculated order, spins are opposed in 1/4 of the Fe–Mn pairs at 2.50 Å. The real crystal's pattern can be another.", "Spin–orbit coupling is added to the collinear state by second variation. In r²SCAN the spin moments within atomic spheres are Mn ±3.07, Fe ±1.44, Ru ±0.04, Si ±0.03 μB. The magnetic atoms are taken to be those of Mn and Fe.", "The easy axis is [1 −1 1]. Spins at right angles to it, along [110], cost 0.132 meV per magnetic atom more, so K = 0.89 MJ/m³, to within about 0.02 from the k-points and how they are summed. The order has less symmetry than the crystal, and this is for the domain whose spins are reversed by the shortest step along [101] and kept by that along [011].", "In meV per magnetic atom, the energy along [110] less that along [1 −1 1] is made of +0.212 from spin–orbit coupling in second variation with smearing, +0.006 from removing the smearing and −0.085 from the dipolar fields between the atoms (without a sample's shape). Half the change in each element's spin–orbit energy is Mn +0.015, Fe +0.133, Ru +0.064, Si +0.000. That splits what two elements cause together equally between them, and would add up to the first part if second order were exact.", "Orbital moments are means over a site's atoms, projected on orthogonalised (Löwdin) atomic orbitals, in second variation, and positive where parallel to the atom's spin.", "The dipolar part is summed over the spin density of the run without spin–orbit coupling. It leaves out each atom's field on itself, taking an atom to be all the points that lie nearest to it.", "In its projected form, r²SCAN sees the spin density only along the direction that is being tested, so a tilt of the spins away from that direction has no exchange field.", "The finest k-mesh has 4,000 points. The directions' energies are summed on it by tetrahedra, which have no smearing but converge more slowly with the k-mesh. The density, the spin and orbital moments and the elements' shares have a Gaussian smearing of 0.1 eV. The PAW data and the cutoff, of 561 eV, are the defaults of the DFT code.", "The remaining notes are on the crystal's structure and ground state.", "In its magnetic order, a distortion strains the crystal by up to 0.9% and shifts atoms by up to 0.03 Å, which is averaged out in the structure that is given."]}, "run_times": {"this_property": ["r²SCAN single point (8 atoms, 500 k-points, spin-polarised): 48 s on 4 vCPUs (Intel Xeon).", "NumPy and SciPy, dipolar sum over the spin density: 5 s on 4 vCPUs (Intel Xeon).", "r²SCAN single point with force-theorem magnetic anisotropy, continued from the converged state (8 atoms, 500 k-points, 4,000-point k-mesh for the non-self-consistent bands, spin-polarised): 13 min on 4 vCPUs (Intel Xeon).", "Together these used 54 vCPU-minutes."]}}